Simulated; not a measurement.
{"formula": "Sc3AlN", "space_group": "Pm-3m", "property": "phonon-limited electrical resistivity", "method": {"name": "Harmonic phonons and their coupling to the electrons by linear response in r²SCAN, without spin–orbit coupling, and then the Boltzmann equation, whose result our own script scales to the converged plasma energy", "program": "dft", "known_error": "In our tests it gave 0.35 to 1.6 times the measured resistivities of 37 compounds, and typically 0.85 times."}, "notes": ["The mesh of phonons stands for a supercell 13 Å wide. The electrons' smearing of 0.4 eV, with which the phonons were calculated, can hide a weak charge-density wave. For the sums over the Fermi surface, the phonons and their coupling were interpolated onto a much denser mesh.", "The wire is a square one along an edge of the cubic cell, whose walls scatter every electron diffusely. Wires in other directions may differ: in our two tests on cubic metals, they gave up to 7% more in NiAl, and about twice as much in ReO₃.", "In our tests on 20 superconductors, λ in r²SCAN was typically 1.5 times the value inferred from experiment."], "caution": "Some of these results are doubtful; see the notes after them.", "structure": {"cell": {"a": 4.404}, "sites": [["Sc", "3c", 0, 0.5, 0.5], ["Al", "1a", 0, 0, 0], ["N", "1b", 0.5, 0.5, 0.5]], "relaxed_in": "r²SCAN", "starting_structure": "a calculated one, made by putting other elements into a structure from the Materials Project or the Crystallography Open Database and relaxing it with the learned potential PET-OMat"}, "values": {"resistivity_300K_microohm_cm": 23, "resistivity_rise_300K_percent_per_K": 0.42, "resistivity_77K_microohm_cm": 1.7, "resistivity_of_8nm_wire_along_best_of_three_axes_300K_microohm_cm": 55, "current_weighted_mean_free_path_300K_nm": 8.8, "drude_lifetime_300K_fs": 23, "electronic_thermal_conductivity_by_wiedemann_franz_300K_W_per_m_K": 33, "plasma_energy_eV": 3.1, "root_mean_square_fermi_speed_1e6_m_per_s": 0.36, "states_of_both_spins_at_fermi_level_per_eV_per_atom": 0.49, "electron_phonon_coupling_lambda": 0.19, "transport_electron_phonon_coupling": 0.21, "phonon_energy_below_which_half_of_the_transport_coupling_lies_meV": 28, "phonon_energy_below_which_half_of_the_resistivity_at_77K_lies_meV": 25}, "measured": ["Measured on Sc3AlN (Pm-3m): resistivity 41.2 μΩ cm (single crystal, film, 295 K)."], "ground_state": {"method": "r²SCAN", "program": "dft", "energy_above_hull_meV_per_atom": 0, "magnetic_order": "none"}, "notes_on_the_results": {"notes": ["In μΩ cm, the resistivity is 1207 times the transport coupling, λ_tr, over the square of the plasma energy in eV, times 0.87 for how fully 300 K excites the phonons, and times 0.98 for the rest: the current favours the states that scatter least, and the bands change within kT of the Fermi level. The rise with temperature and the value at 77 K are by Ziman's formula, which at 77 K lay 10 to 80% above the full Boltzmann equation in our tests.", "The mean free path isn't scaled to the converged plasma energy, and its convergence with the mesh for the Fermi surface wasn't checked. With an eighth of the points on the mesh for the Fermi surface, the resistivity comes out within 1%, and the wire's differs by under 1%. The full mesh's density of states is within 3% of the converged one. The phonons' own mesh wasn't refined. The phonons were calculated directly at none of the wavevectors that would double the primitive cell, so an instability there could be missed."]}, "run_times": {"this_property": ["r²SCAN single point, 2 runs (5 atoms): 4 s (11×11×11 k-mesh) and 5 s (5×5×5 k-mesh) on 4 vCPUs.", "r²SCAN relaxation (5 atoms, 500 k-points, 2 steps): 4 s on 4 vCPUs (AMD EPYC 9R45).", "r²SCAN DFPT electron–phonon coupling with its ground state, Boltzmann resistivity and Eliashberg equations (5 atoms, 9×9×9 k-mesh, 3×3×3 q-mesh, 22×22×22 fine k- and q-mesh): 4.6 min on 16 vCPUs (Intel Xeon).", "Together these used 75 vCPU-minutes."]}}